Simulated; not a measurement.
{"formula": "Cu2InGaO4", "space_group": "P-3m1", "property": "infrared spectrum", "method": {"name": "r²SCAN, from the harmonic vibrations at Γ and the Born charges", "program": "dft", "known_error": "In our tests of r²SCAN on 200 measured infrared and Raman lines of 41 crystals, half of the frequencies were within 1.6% and nine in ten within 7%, soft ones worst, but no intensity was compared with a measurement."}, "notes": ["By symmetry, the optical modes are 3A1g + 3Eg, seen in Raman spectra alone; and 4A2u + 4Eu, seen in infrared spectra alone.", "Only a few kinds of bond are examined in naming a mode's motion, so it may also stretch others.", "The lines are at their harmonic, transverse frequencies. Stability away from Γ wasn't calculated. Intensities are areas, averaged over directions and for a mole of the formula as it's written. A relative one has the largest as 100, and is null where symmetry forbids the line. Brackets give the direction of the field that is absorbed. Only the main shares of the kinetic energy are given.", "The remaining notes are on the crystal's structure and ground state.", "r²SCAN binds monovalent Cu in oxides too weakly against divalent Cu and the metal, by about 0.1 eV for each Cu atom in our test against measurement. So it makes Cu₂O unstable against CuO and Cu, though the real one is stable.", "r²SCAN puts Cu's and Ag's filled d levels too high, so such a compound's gap is typically 0.8 to 1.5 eV too narrow, and can close."], "caution": "Some of these results are doubtful; see the notes after them.", "values": {"infrared_active_lines": 8, "strongest_line_cm-1": 399, "its_intensity_km_per_mol": 1432, "total_intensity_km_per_mol": 3849, "highest_polar_longitudinal_frequency_cm-1": 734, "lines": [{"frequency_cm-1": 44, "symmetry": "Eu (⊥ c)", "relative_intensity": 0, "raman_active": false, "kinetic_energy": "In 38%, Ga 36%, O 24%"}, {"frequency_cm-1": 104, "symmetry": "Eg", "relative_intensity": null, "raman_active": true, "kinetic_energy": "Cu 98%"}, {"frequency_cm-1": 127, "symmetry": "Eu (⊥ c)", "relative_intensity": 1, "raman_active": false, "kinetic_energy": "Cu 63%, Ga 23%"}, {"frequency_cm-1": 201, "symmetry": "A2u (∥ c)", "relative_intensity": 0, "raman_active": false, "kinetic_energy": "In 49%, Ga 40%"}, {"frequency_cm-1": 241, "symmetry": "A1g", "relative_intensity": null, "raman_active": true, "kinetic_energy": "Cu 86%"}, {"frequency_cm-1": 311, "symmetry": "Eu (⊥ c)", "relative_intensity": 71, "raman_active": false, "kinetic_energy": "O 75%, Ga 22%"}, {"frequency_cm-1": 312, "symmetry": "A2u (∥ c)", "relative_intensity": 7, "raman_active": false, "kinetic_energy": "Cu 46%, Ga 35%, In 16%"}, {"frequency_cm-1": 351, "symmetry": "Eg", "relative_intensity": null, "raman_active": true, "kinetic_energy": "O 100%"}, {"frequency_cm-1": 381, "symmetry": "Eg", "relative_intensity": null, "raman_active": true, "kinetic_energy": "O 99%"}, {"frequency_cm-1": 399, "symmetry": "Eu (⊥ c)", "relative_intensity": 100, "raman_active": false, "kinetic_energy": "O 81%, In 18%"}, {"frequency_cm-1": 617, "symmetry": "A2u (∥ c)", "relative_intensity": 87, "raman_active": false, "kinetic_energy": "O 79%, Cu 18%", "motion": "stretches Cu–O"}, {"frequency_cm-1": 689, "symmetry": "A2u (∥ c)", "relative_intensity": 3, "raman_active": false, "kinetic_energy": "O 91%", "motion": "stretches Cu–O"}, {"frequency_cm-1": 693, "symmetry": "A1g", "relative_intensity": null, "raman_active": true, "kinetic_energy": "O 100%", "motion": "stretches Cu–O"}, {"frequency_cm-1": 739, "symmetry": "A1g", "relative_intensity": null, "raman_active": true, "kinetic_energy": "O 87%", "motion": "stretches Cu–O"}]}, "structure": {"cell": {"a": 3.132, "c": 11.548}, "sites": [["Cu", "2d", "1/3", "2/3", 0.2584], ["In", "1a", 0, 0, 0], ["Ga", "1b", 0, 0, 0.5], ["O", "2d", "1/3", "2/3", 0.0992], ["O", "2d", "1/3", "2/3", 0.4177]], "relaxed_in": "r²SCAN", "starting_structure": "a calculated one from the Open Quantum Materials Database"}, "ground_state": {"method": "r²SCAN", "program": "dft", "energy_above_hull_meV_per_atom": 66, "magnetic_order": "none"}, "notes_on_the_results": {"notes": ["The second strongest line, at 617 cm⁻¹, is 87% as strong as the strongest, so a small error could make them change places.", "The Born charges, as means over directions and each element's atoms, are 0.84 for Cu, 3.17 for In, 3.29 for Ga and −2.04 for O. A line's dipole needn't follow from the mean Born charges, since their principal values run from 0.48 to 1.57 for Cu."]}, "run_times": {"this_property": ["r²SCAN DFPT Γ-point phonons, permittivity and Born charges with their ground state (8 atoms, 225 k-points, further k-points of its own for the field's response): 33 s on 16 vCPUs (AMD EPYC)."]}}